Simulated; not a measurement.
{"formula": "MoSbOF9", "space_group": "P2_1/c", "property": "phonon spectrum", "method": {"name": "harmonic phonons by finite displacements in r²SCAN+rVV10", "program": "The DFT code for the forces and phonopy 4.13 for the interpolation, with our own scripts for the force constants and sums", "known_error": "In our tests of r²SCAN on insulators without moments, the highest optical frequency at Γ, without any longitudinal shift, was typically 1.3% from the measured one (91 crystals) and the entropy at 298 K 1.2% (62), with nine in ten within about 6 and 4%, but one soft polar mode was 30% too low."}, "notes": ["The force constants are from frozen waves at 8 distinct wavevectors, on a superlattice that is at least 14 Å across.", "The LO–TO splitting is from Born charges and ε∞ found by perturbation theory with r²SCAN.", "The optical frequencies at Γ are without the shift of the longitudinal modes.", "The sums over the modes are given whether or not the crystal survives to each temperature, and leave out anharmonicity and thermal expansion.", "An instability between the calculated wavevectors could be missed, as could a weak one to a uniform strain.", "The Debye temperature is that of a Debye spectrum with the same mean frequency, and can lie far from the usual one, which rests on the sound waves.", "Wavevectors q are in the reciprocal axes of the conventional cell.", "The values leave out spin–orbit coupling.", "The remaining notes are on the crystal's structure and ground state.", "In a wide-gap oxide of Ti, V, Nb, Ta, Mo or W, the gap in r²SCAN+rVV10 is typically 0 to 15% below the measured edge of absorption, by our tests."], "caution": "Some of these results are doubtful; see the notes after them.", "structure": {"cell": {"a": 7.143, "b": 10.259, "c": 11.451, "beta": 126.07}, "sites": [["Mo", "4e", 0.0021, 0.1828, 0.1536], ["Sb", "4e", 0.4014, 0.0181, 0.6844], ["O", "4e", 0.2589, 0.7467, 0.4417], ["F", "4e", 0.0498, 0.5199, 0.3125], ["F", "4e", 0.0346, 0.1377, 0.0123], ["F", "4e", 0.1308, 0.2531, 0.3311], ["F", "4e", 0.1662, 0.1502, 0.6461], ["F", "4e", 0.1869, 0.6109, 0.145], ["F", "4e", 0.2806, 0.0227, 0.489], ["F", "4e", 0.3763, 0.1128, 0.2815], ["F", "4e", 0.3963, 0.6541, 0.7766], ["F", "4e", 0.4835, 0.5154, 0.6207]], "relaxed_in": "r²SCAN+rVV10", "starting_structure": "a measured one from the Crystallography Open Database"}, "values": {"has_imaginary_modes": null, "highest_frequency_cm-1": 1097, "optical_frequencies_at_gamma_cm-1": [8, 30, 34, 36, 44, 48, 52, 53, 54, 54, 57, 58, 62, 65, 70, 70, 76, 76, 78, 79, 79, 84, 86, 94, 96, 106, 107, 115, 117, 119, 123, 126, 130, 131, 131, 135, 137, 144, 145, 148, 148, 153, 154, 161, 163, 173, 174, 175, 179, 189, 189, 191, 200, 203, 204, 207, 211, 214, 217, 227, 229, 229, 237, 238, 240, 242, 244, 253, 255, 256, 258, 258, 259, 267, 267, 273, 277, 281, 281, 283, 284, 287, 288, 288, 291, 298, 298, 299, 303, 305, 307, 308, 314, 314, 317, 320, 320, 326, 328, 328, 331, 507, 508, 512, 518, 556, 559, 566, 572, 604, 605, 609, 610, 655, 656, 656, 657, 690, 691, 693, 693, 695, 699, 700, 703, 704, 708, 710, 710, 731, 739, 741, 748, 757, 761, 765, 779, 1085, 1086, 1089, 1091], "highest_longitudinal_frequency_at_gamma_cm-1": 1097, "frequencies_at_zone_boundary_cm-1": {"q = (0, 1/2, 0)": [22, 22, 24, 24, 29, 29, 44, 44, 48, 48, 52, 52, 58, 58, 64, 64, 70, 70, 74, 74, 76, 76, 77, 77, 85, 85, 90, 90, 107, 107, 111, 111, 121, 121, 128, 128, 132, 132, 136, 136, 148, 148, 149, 149, 161, 161, 164, 164, 167, 167, 174, 174, 191, 191, 200, 200, 204, 204, 213, 213, 217, 217, 225, 225, 237, 237, 242, 242, 248, 248, 250, 250, 257, 257, 258, 258, 271, 271, 275, 275, 284, 284, 285, 285, 288, 288, 292, 292, 296, 296, 303, 303, 308, 308, 311, 311, 317, 317, 318, 318, 327, 327, 330, 330, 508, 508, 526, 526, 562, 562, 571, 571, 606, 606, 608, 608, 656, 656, 656, 656, 690, 690, 695, 695, 699, 699, 703, 703, 707, 707, 709, 709, 733, 733, 749, 749, 769, 769, 773, 773, 1086, 1086, 1091, 1091], "q = (0, 0, 1/2)": [23, 23, 27, 27, 31, 31, 39, 39, 44, 44, 54, 54, 58, 58, 60, 60, 66, 66, 72, 72, 75, 75, 77, 77, 85, 85, 93, 93, 108, 108, 116, 116, 124, 124, 128, 128, 129, 129, 135, 135, 146, 146, 148, 148, 154, 154, 163, 163, 168, 168, 180, 180, 191, 191, 194, 194, 203, 203, 209, 209, 216, 216, 229, 229, 232, 232, 239, 239, 244, 244, 254, 254, 260, 260, 260, 260, 269, 269, 273, 273, 283, 283, 286, 286, 287, 287, 294, 294, 296, 296, 301, 301, 306, 306, 312, 312, 318, 318, 319, 319, 328, 328, 328, 328, 510, 510, 512, 512, 557, 557, 569, 569, 602, 602, 612, 612, 655, 655, 656, 656, 691, 691, 694, 694, 697, 697, 702, 702, 708, 708, 711, 711, 741, 741, 750, 750, 765, 765, 774, 774, 1087, 1087, 1091, 1091], "q = (0, 1/2, 1/2)": [27, 27, 31, 31, 34, 34, 40, 40, 48, 48, 56, 56, 60, 60, 62, 62, 64, 64, 72, 72, 76, 76, 81, 81, 82, 82, 88, 88, 105, 105, 111, 111, 123, 123, 128, 128, 132, 132, 135, 135, 148, 148, 151, 151, 157, 157, 162, 162, 167, 167, 174, 174, 194, 194, 197, 197, 205, 205, 208, 208, 217, 217, 220, 220, 240, 240, 243, 243, 245, 245, 249, 249, 259, 259, 262, 262, 264, 264, 277, 277, 283, 283, 285, 285, 288, 288, 292, 292, 299, 299, 299, 299, 310, 310, 311, 311, 317, 317, 318, 318, 328, 328, 328, 328, 511, 511, 516, 516, 563, 563, 565, 565, 603, 603, 610, 610, 656, 656, 656, 656, 693, 693, 695, 695, 699, 699, 700, 700, 708, 708, 709, 709, 738, 738, 748, 748, 770, 770, 772, 772, 1087, 1087, 1090, 1090], "q = (1/2, 0, 0)": [29, 29, 34, 35, 42, 43, 44, 48, 49, 52, 56, 59, 63, 63, 64, 64, 67, 68, 68, 71, 74, 77, 77, 79, 83, 86, 90, 92, 94, 101, 104, 113, 118, 123, 123, 124, 128, 128, 138, 141, 142, 147, 150, 152, 152, 153, 155, 165, 169, 170, 173, 175, 195, 195, 195, 197, 206, 207, 211, 212, 216, 218, 224, 228, 235, 235, 238, 239, 244, 244, 248, 248, 258, 258, 259, 260, 271, 273, 274, 283, 284, 284, 285, 286, 288, 292, 292, 293, 295, 296, 297, 304, 308, 309, 310, 310, 317, 318, 320, 321, 327, 328, 328, 329, 510, 510, 511, 517, 561, 563, 570, 580, 600, 607, 608, 614, 655, 656, 656, 657, 688, 691, 691, 693, 696, 696, 701, 703, 704, 714, 714, 718, 735, 740, 744, 748, 755, 761, 769, 774, 1085, 1086, 1090, 1096], "q = (1/2, 1/2, 0)": [29, 29, 39, 39, 40, 40, 48, 48, 51, 51, 55, 55, 57, 57, 60, 60, 65, 65, 72, 72, 75, 75, 82, 82, 88, 88, 93, 93, 104, 104, 107, 107, 115, 115, 120, 120, 131, 131, 133, 133, 148, 148, 154, 154, 157, 157, 163, 163, 164, 164, 172, 172, 192, 192, 198, 198, 207, 207, 209, 209, 217, 217, 228, 228, 238, 238, 241, 241, 242, 242, 248, 248, 256, 256, 258, 258, 270, 270, 281, 281, 284, 284, 284, 284, 288, 288, 295, 295, 298, 298, 303, 303, 306, 306, 309, 309, 318, 318, 320, 320, 327, 327, 329, 329, 509, 509, 518, 518, 564, 564, 571, 571, 603, 603, 611, 611, 656, 656, 656, 656, 690, 690, 693, 693, 697, 697, 703, 703, 707, 707, 716, 716, 735, 735, 747, 747, 757, 757, 774, 774, 1086, 1086, 1093, 1093], "q = (1/2, 1/2, 1/2)": [31, 31, 36, 36, 45, 45, 48, 48, 51, 51, 53, 53, 55, 55, 59, 59, 69, 69, 69, 69, 74, 74, 81, 81, 90, 90, 92, 92, 106, 106, 106, 106, 118, 118, 118, 118, 133, 133, 134, 134, 149, 149, 153, 153, 153, 153, 165, 165, 166, 166, 171, 171, 192, 192, 201, 201, 208, 208, 209, 209, 219, 219, 224, 224, 238, 238, 240, 240, 244, 244, 244, 244, 257, 257, 259, 259, 277, 277, 277, 277, 281, 281, 286, 286, 290, 290, 293, 293, 299, 299, 302, 302, 307, 307, 307, 307, 318, 318, 319, 319, 328, 328, 329, 329, 510, 510, 519, 519, 563, 563, 574, 574, 606, 606, 608, 608, 656, 656, 656, 656, 690, 690, 692, 692, 699, 699, 699, 699, 708, 708, 714, 714, 740, 740, 746, 746, 763, 763, 764, 764, 1089, 1089, 1090, 1090], "q = (1/2, 0, 1/2)": [32, 32, 35, 35, 42, 42, 45, 45, 53, 53, 57, 57, 59, 59, 64, 64, 65, 65, 72, 72, 75, 75, 80, 80, 81, 81, 91, 91, 97, 97, 108, 108, 124, 124, 125, 125, 129, 129, 140, 140, 144, 144, 148, 148, 154, 154, 158, 158, 167, 167, 178, 178, 190, 190, 201, 201, 206, 206, 212, 212, 218, 218, 228, 228, 234, 234, 236, 236, 242, 242, 248, 248, 255, 255, 264, 264, 275, 275, 277, 277, 283, 283, 286, 286, 291, 291, 293, 293, 296, 296, 301, 301, 306, 306, 309, 309, 317, 317, 321, 321, 328, 328, 329, 329, 511, 511, 514, 514, 559, 559, 582, 582, 604, 604, 610, 610, 655, 655, 657, 657, 690, 690, 693, 693, 695, 695, 699, 699, 708, 708, 718, 718, 742, 742, 750, 750, 755, 755, 767, 767, 1088, 1088, 1092, 1092]}, "dispersion_cm-1": {"(ζ, 0, 0)": {"ζ = 0": [0, 0, 0, 8, 30, 34, 36, 44, 48, 51, 53, 54, 54, 57, 58, 62, 65, "…", 779, 1085, 1089, 1091, 1097], "ζ = 1/4*": [20, 23, 29, 35, 36, 39, 43, 46, 49, 50, 52, 56, 57, 57, 61, "…", 777, 1087, 1088, 1089, 1096], "ζ = 1/2": [29, 29, 34, 35, 42, 43, 44, 48, 49, 52, 56, 59, 63, 63, 63, "…", 774, 1085, 1086, 1090, 1096]}, "(0, ζ, 0)": {"ζ = 0": [0, 0, 0, 8, 30, 34, 36, 44, 48, 51, 53, 54, 54, 57, 58, 62, 65, "…", 779, 1085, 1086, 1091, 1091], "ζ = 1/4*": [8, 13, 20, 23, 29, 35, 39, 40, 45, 51, 52, 54, 57, 58, 61, "…", 771, 777, 1085, 1086, 1091, 1091], "ζ = 1/2": [22, 22, 24, 24, 29, 29, 44, 44, 48, 48, 52, 52, 58, 58, 64, 64, 70, 70, 74, 74, 76, 76, 77, 77, 85, 85, 90, 90, 107, 107, "…", 749, 749, 769, 769, 773, 773, 1086, 1086, 1091, 1091]}, "(0, 0, ζ)": {"ζ = 0": [0, 0, 0, 8, 30, 34, 36, 44, 48, 51, 53, 54, 54, 57, 58, 62, 65, "…", 779, 1085, 1089, 1090, 1091], "ζ = 1/4*": [9, 13, 22, 23, 29, 33, 36, 43, 46, 47, 52, 56, 56, 58, 60, "…", 777, 1086, 1088, 1090, 1091], "ζ = 1/2": [23, 23, 27, 27, 31, 31, 39, 39, 44, 44, 54, 54, 58, 58, 60, 60, 66, 66, 72, 72, 75, 75, 77, 77, 85, 85, 93, 93, 108, 108, "…", 750, 750, 765, 765, 774, 774, 1087, 1087, 1091, 1091]}}, "density_of_states": {"bin_width_cm-1": 100, "percent_of_modes": [20, 19, 24, 9, 0, 6, 10, 9, 0, 0, 3]}, "mean_frequency_cm-1": 327, "mean_frequency_by_element_cm-1": {"Mo": 281, "Sb": 243, "O": 471, "F": 325}, "debye_temperature_of_the_mean_frequency_K": 627, "widest_gap_cm-1": 306, "branch_groups": [{"branches": 52, "range_cm-1": [0, 180], "kinetic_energy_percent": {"F": 69, "Mo": 13, "Sb": 12}}, {"branches": 52, "range_cm-1": [189, 331], "kinetic_energy_percent": {"F": 78}}, {"branches": 4, "range_cm-1": [507, 536], "kinetic_energy_percent": {"F": 97}}, {"branches": 8, "range_cm-1": [556, 614], "kinetic_energy_percent": {"F": 95}}, {"branches": 4, "range_cm-1": [655, 657], "kinetic_energy_percent": {"F": 100}}, {"branches": 20, "range_cm-1": [688, 779], "kinetic_energy_percent": {"F": 81}}, {"branches": 4, "range_cm-1": [1085, 1097], "kinetic_energy_percent": {"O": 85, "Mo": 14}}], "zero_point_energy_meV_per_atom": 60.8, "vibrational_free_energy_meV_per_atom": {"50 K": 60, "100 K": 57, "200 K": 42, "298 K": 19, "600 K": -87, "1000 K": -284}, "vibrational_entropy_J_per_K_mol_atoms": {"50 K": 3.7, "100 K": 9.1, "200 K": 18.6, "298 K": 25.8, "600 K": 40.9, "1000 K": 53.1}, "isochoric_heat_capacity_J_per_K_mol_atoms": {"50 K": 5.4, "100 K": 10.7, "200 K": 16.6, "298 K": 19.6, "600 K": 23.1, "1000 K": 24.2}, "isochoric_specific_heat_at_298_K_J_per_g_K": 0.582, "mean_on_site_force_constant_N_per_m": {"Mo": 955, "Sb": 806, "O": 360, "F": 178}, "rms_displacement_along_one_axis_at_298_K_Å": null, "rms_displacement_along_one_axis_at_0_K_Å": null, "rms_displacement_by_axis_at_298_K_Å": null}, "ground_state": {"method": "r²SCAN+rVV10", "program": "dft", "energy_above_hull_meV_per_atom": 0, "magnetic_order": "none"}, "notes_on_the_results": {"notes": ["No mode is imaginary at the wavevectors that were calculated. Between them the interpolation dips to 5i cm⁻¹ in a few modes, which is probably its own error.", "The mode of 8 cm⁻¹ at Γ is within the calculation's noise of zero, and so might be imaginary.", "The zone's boundary is listed only where a wave doubles the cell. The softest mode there has 56% of its kinetic energy on F, 23% on Mo and 13% on Sb. F moves furthest.", "The displacements are unsettled and may be far off, and the sums at 50 to 200 K are less sure than the rest, since they rest on the longest waves, which the interpolation makes too soft.", "The dispersion's lines are in the reciprocal axes of the conventional cell, and run from Γ up to the wave that doubles the primitive cell. A point with * is interpolated, which is least sure for the lowest branches, and can make a real mode imaginary. At ζ = 0 the longitudinal modes have their shift for that direction. Here the interpolation may well make the lowest modes too soft. Only the lowest and the highest modes are listed, and … stands for the rest.", "The remaining notes are on the crystal's structure and ground state.", "Its volume ends 9% smaller than in the measured structure from which it began. The calculation leaves out thermal and zero-point expansion."]}, "run_times": {"this_property": ["r²SCAN+rVV10 single point, 327 runs: from 13 s (48 atoms, 16 k-points) to 94 s (96 atoms, 8 k-points) on 16 vCPUs, summing to 2.9 h.", "r²SCAN DFPT permittivity and Born charges with their ground state (48 atoms, 16 k-points, further k-points of its own for the field's response): 46 s on 16 vCPUs (AMD EPYC).", "phonopy, phonon spectrum and thermal properties from given force constants (48 atoms): 18 s on 4 vCPUs (AMD EPYC).", "phonopy, phonon density of states from given force constants (48 atoms): 4 s on 4 vCPUs (AMD EPYC).", "phonopy, phonon dispersion from given force constants (48 atoms): 3 s on 4 vCPUs (AMD EPYC).", "Together these used 47 vCPU-hours."]}}